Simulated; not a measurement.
{"formula": "Na3Al(HPO4)(PO4)(OH)", "space_group": "C2/m", "property": "surface energy and band edges", "of": {"face": "(1 1 0)", "terminations": ["O, with H at 0.14 Å, NaO at 0.44 Å, O at 1.05 Å and NaP at 1.36 Å beneath it as cut", "O, with PO at 1.48 Å beneath it as cut"]}, "method": {"name": "r²SCAN on a slab", "program": "dft"}, "notes": ["The cut isn't flat, but goes round some atoms.", "The cut breaks 12.0 Na–O (2.20 to 2.64 Å) and 5.1 Al–O (1.86 to 1.94 Å) bonds per nm², for the two new faces together.", "The slab's two sides differ, so its energy and stress are their means, and any pair of numbers is in the order of the terminations.", "The slab is bare and stoichiometric. A learned potential (PET-OMat) chose its cut and starting positions, from which r²SCAN relaxed it, with its middle held.", "The remaining notes are on the crystal's structure and ground state.", "The gap in r²SCAN is typically 20 to 30% too narrow, by our tests."], "caution": "Some of these results are doubtful; see the notes after them.", "structure": {"cell": {"a": 15.23, "b": 7.046, "c": 7.018, "beta": 96.65}, "sites": [["Na", "4e", 0.25, 0.25, 0], ["Na", "4h", 0, 0.2349, 0.5], ["Na", "4i", 0.3874, 0, 0.7866], ["Al", "4f", 0.25, 0.25, 0.5], ["H", "4i", 0.0612, 0, 0.8971], ["H", "4i", 0.1916, 0, 0.6789], ["P", "4i", 0.1201, 0, 0.207], ["P", "4i", 0.3782, 0, 0.2752], ["O", "4i", 0.0264, 0, 0.2604], ["O", "4i", 0.1197, 0, 0.9791], ["O", "4i", 0.2414, 0, 0.6059], ["O", "4i", 0.3338, 0, 0.0697], ["O", "4i", 0.4781, 0, 0.2876], ["O", "8j", 0.1511, 0.321, 0.6163], ["O", "8j", 0.1715, 0.1799, 0.2733]], "relaxed_in": "r²SCAN", "starting_structure": "a calculated one from the Materials Project", "slab": {"atoms": 102, "thickness_A": 19.2, "surface_cell": {"a": 7.02, "b": 8.39, "gamma": 96.0}}}, "values": {"mean_surface_energy_J_per_m2": null, "ionisation_energy_eV": null, "electron_affinity_eV": null}, "ground_state": {"method": "r²SCAN", "program": "dft", "energy_above_hull_meV_per_atom": 0, "magnetic_order": "none"}, "notes_on_the_results": {"notes": ["More than 3.5 Å below the face, neighbouring atoms move 0.5 Å against each other as the slab relaxes, so it may no longer be a piece of this crystal. So its figures are unreliable, and none is given as a value."], "on_the_method": {"known_error": "None applies, since it gives no value."}}, "run_times": {"this_property": ["The learned potential PET-OMat, first guess at the structure, which DFT may not use (34 atoms): 13 s on 4 vCPUs (AMD EPYC).", "The learned potential PET-OMat, screening and relaxations of candidate slabs, 5 runs: from 3.1 min (at most 128 atoms, 1 face) to 17 min (at most 128 atoms, 11 faces) on 16 vCPUs, summing to 36 min.", "r²SCAN relaxation in a fixed cell, 4 runs (cell with vacuum): from 28 s (68 atoms, 9 k-points, 7 steps) to 83 s (102 atoms, 6 k-points, 13 steps) on 16 vCPUs (AMD EPYC), summing to 4.0 min.", "r²SCAN single point, 14 runs: from 8 s (34 atoms, 45 k-points) to 2.9 min (102 atoms, 64 k-points, cell with vacuum) on 16 vCPUs, summing to 11 min.", "r²SCAN single point, 3 runs (34 atoms, 36 k-points): 18 to 21 s each on 4 vCPUs (AMD EPYC), summing to 59 s.", "r²SCAN single point with band energies, 2 runs (102 atoms, 9 k-points, bands at 20 k-points, cell with vacuum): 98 s to 2.0 min each on 16 vCPUs.", "r²SCAN single point with band energies, 2 runs (34 atoms, bands at 1 k-point): 11 s (18 k-points) and 13 s (24 k-points) on 4 vCPUs (AMD EPYC).", "HSE06 single point with band energies (34 atoms, 18 k-points, bands at 1 k-point): 16 s on 16 vCPUs (AMD EPYC).", "HSE06 single point (68 atoms, 4 k-points, cell with vacuum): 47 s on 16 vCPUs (AMD EPYC).", "Together these used 15 vCPU-hours.", "These runs were for 5 cuts of its faces together."]}}